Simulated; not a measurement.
{"material": "amorphous SiO₂/largely crystalline HfO₂ with an oxide layer of Cs, at 3.6×10¹⁴ cations/cm²", "family": "thinner and thicker dipole layers between amorphous silica and largely crystalline hafnia", "design": {"dopant": "Cs", "codopant": null, "share": 50, "cations": 4}, "added_cations_1e14_per_cm2": {"Cs": 3.63}, "method": "Learned potentials made this structure. NEP89 quenched the two films, and PET-MAD relaxed them, and then, with every mass set to 25 u, melted the middle of the stack at 5000 K, held it at 3200 K for 4.5 ps, cooled it to 1400 K in 9 ps and then to 100 K, and relaxed it. r²SCAN at 500 eV (PAW, Γ point, dipole correction) then relaxed it for up to 12 steps, towards 0.12 eV/Å. Atoms tagged 0 stayed where the potentials put them, and those tagged 2 moved as one body. The undoped stacks' and crystalline oxides' values were calculated beforehand in the DFT code, with the same PAW files. A threshold shift is the vacuum step of a blank, which is the same stack with a layer of HfO₂, less this stack's. The blank's layer has as many cations as this one. What HSE06 adds to the blank is taken from a blank with eight. No cell was tested for whether bonds still join the silica to the hafnia.", "check_against_measurements": "At this dose the method failed its check. With La, Al and Y, mean shifts from the blank were 0.165 V off, where predicting no shift gives 0.166, though the three came out in the measured order. From the stack with no layer, which wasn't the check's zero, they were 0.05 V off. The measured values were interpolated or scaled from other doses, and the other elements and quantities are unchecked at this one. No measured shift was compared for Cs.", "limits": "There is no silicon channel, gate metal or fixed charge, and the layer was put at the interface by hand. The potentials have no explicit long-range electrostatics. PET-MAD's energies favour large dipoles more than r²SCAN's do, so it probably exaggerates differences between layers. The slab's free faces can set its gap. The melt's height is fixed by an assumed volume for each oxide, which the added thickness mostly repeats.", "note": "This is one small glass. Its step scatters from glass to glass by 0.6 to 1.2 V, depending on the layer, so only the mean of many is a prediction. A state's shares are as the DFT code divides it among the atoms, and another division would give other shares.", "zero_of_the_shifts": "The blank only adds HfO₂ to HfO₂, which should shift nothing, yet its vacuum step lies 0.21 ± 0.05 V from that of the stack with no layer, for an unknown cause. So the zero of these shifts is unsure by about that much, and those from the blank were mostly more negative than the measured ones.", "threshold_shift_of_all_cells_V": {"mean": -1.535, "standard_error": 0.116, "cells": 126, "mean_from_the_stack_with_no_layer": -1.317}, "r2SCAN": {"vacuum_step_hafnia_less_silica_eV": -0.567, "slab_gap_eV": 3.58, "highest_filled_state_shares": {"O": 0.93, "Si": 0.04, "Hf": 0.01, "Cs": 0.02}, "lowest_empty_state_shares": {"O": 0.55, "Si": 0.04, "Hf": 0.22, "Cs": 0.19}, "threshold_shift_V": -0.861, "largest_force_left_eV_per_angstrom": 0.138, "dopants": {"Cs": {"effective_coordination_number": 5.46, "oxygen_bond_angstrom": 3.114, "share_of_its_oxygens_on_Si": 0.62, "share_of_its_oxygens_on_Hf": 0.38}}, "Si_O_Si_bridges": 47, "oxygens_on_one_Si": 2, "O_O_bonds": 0}, "structure_from_the_learned_potentials": {"cell_angstrom": [10.5, 10.5, 29.0], "elements": "O O O O O Si Si O O O O O O O Si O O Si O O O Si Si Si Si O O Si O O O Si O Si O O O O O O O Si O O O Si O Si O O Si Si O O Si O Si O O Si Si O O O Si O Si O O Si O Si O O O O Hf Hf O Hf Hf O O O O O O O O Hf O O Hf Hf O Hf O Hf Hf O O O Hf O Hf Hf O Hf O Hf O O O O Hf O Hf Hf O Hf O Hf O Hf O O O O O O O O O O O O O O O Hf Hf Hf O O O O Cs Cs Cs Cs", "tags": "000100001100000111100001011101001111100100100110101111101101001110011110211212212211111222212122211111211222112122121222111211122212112221212112111111", "positions_angstrom": [[8.595, 2.858, 5.447], [7.49, 2.323, 7.757], [4.572, 2.184, 8.041], [4.5, 6.346, 12.248], [8.938, 7.068, 8.698], [7.246, 3.088, 6.348], [4.482, 1.883, 6.452], [7.182, 4.684, 6.631], [7.808, 3.066, 11.981], [4.79, 0.08, 9.679], [0.291, 10.341, 8.111], [3.583, 8.041, 5.995], [9.866, 8.601, 6.405], [5.073, 6.066, 6.559], [10.054, 2.414, 6.049], [9.978, 4.687, 11.85], [1.929, 5.594, 12.299], [4.856, 1.679, 9.516], [3.765, 2.312, 10.529], [5.875, 2.416, 5.768], [7.478, 7.368, 6.597], [3.532, 6.531, 6.599], [8.811, 2.454, 8.679], [4.414, 8.031, 12.25], [6.568, 6.095, 7.134], [8.824, 3.747, 9.616], [2.252, 10.344, 10.523], [3.906, 2.286, 12.137], [2.935, 6.519, 8.12], [3.417, 4.987, 10.205], [10.207, 0.818, 5.711], [3.209, 9.513, 6.583], [3.776, 3.837, 12.631], [10.167, 8.84, 11.896], [0.484, 1.679, 11.704], [2.891, 1.174, 12.733], [8.954, 1.13, 9.58], [2.65, 5.409, 5.785], [6.499, 6.269, 8.755], [6.302, 2.154, 10.089], [4.184, 0.282, 6.207], [2.167, 3.931, 6.326], [0.972, 5.701, 9.845], [8.343, 9.506, 8.224], [10.048, 2.59, 7.659], [7.674, 6.806, 9.745], [5.459, 1.909, 12.569], [9.527, 10.202, 9.121], [7.825, 5.684, 10.93], [0.786, 3.398, 5.623], [3.438, 5.208, 11.81], [1.544, 0.564, 11.849], [9.957, 9.331, 10.385], [3.972, 8.356, 10.681], [0.58, 5.805, 11.418], [2.064, 4.099, 7.961], [3.475, 9.61, 9.763], [3.499, 8.539, 13.402], [1.741, 9.798, 5.987], [8.6, 4.246, 11.113], [8.673, 8.107, 7.429], [3.147, 9.31, 8.185], [0.81, 9.716, 12.637], [5.961, 8.602, 12.574], [7.288, 9.131, 11.826], [3.262, 2.797, 5.922], [2.335, 5.307, 9.032], [7.342, 8.226, 10.472], [7.282, 0.279, 11.721], [6.777, 1.818, 11.593], [8.699, 8.902, 12.65], [0.245, 10.005, 6.521], [3.985, 2.717, 23.486], [5.069, 2.726, 19.806], [5.122, 4.559, 17.848], [1.543, 2.716, 23.547], [8.946, 0.964, 19.336], [2.693, 4.465, 23.121], [9.193, 7.965, 21.532], [1.159, 9.735, 18.304], [0.104, 6.215, 22.022], [9.234, 9.72, 23.483], [5.108, 6.226, 19.876], [2.322, 4.467, 17.838], [2.336, 0.983, 17.823], [5.107, 9.702, 19.889], [2.313, 7.975, 17.806], [9.233, 2.72, 23.485], [6.792, 2.717, 23.54], [2.692, 0.965, 23.12], [6.473, 0.968, 21.722], [7.846, 6.231, 19.734], [7.939, 4.467, 23.114], [3.789, 4.434, 19.365], [1.543, 9.714, 23.545], [0.106, 2.717, 22.016], [9.195, 0.974, 21.529], [1.151, 2.732, 18.308], [3.781, 1.012, 19.387], [7.856, 9.688, 19.753], [2.57, 2.723, 19.691], [10.381, 0.976, 17.871], [2.692, 7.964, 23.122], [2.607, 9.725, 19.668], [1.152, 6.204, 18.322], [5.354, 6.218, 22.012], [6.468, 4.468, 21.723], [7.939, 7.966, 23.114], [7.572, 7.959, 17.854], [6.42, 2.711, 17.786], [3.945, 0.968, 21.535], [10.383, 7.967, 17.896], [6.792, 6.218, 23.538], [3.986, 9.72, 23.492], [8.984, 7.959, 19.389], [3.944, 7.971, 21.536], [3.729, 7.973, 19.378], [7.942, 0.968, 23.112], [1.221, 0.966, 21.731], [0.108, 9.715, 22.016], [10.371, 6.23, 19.867], [8.93, 4.462, 19.333], [10.363, 2.714, 19.863], [5.355, 2.717, 22.014], [7.605, 4.666, 17.751], [10.38, 4.477, 17.903], [7.883, 2.709, 19.368], [1.219, 4.468, 21.735], [1.545, 6.215, 23.553], [3.988, 6.218, 23.489], [10.379, 9.718, 19.854], [6.793, 9.718, 23.54], [5.103, 7.976, 17.887], [2.611, 6.222, 19.674], [9.19, 4.473, 21.53], [3.941, 4.471, 21.532], [9.234, 6.216, 23.494], [7.633, 0.738, 17.765], [1.221, 7.962, 21.734], [6.426, 9.687, 18.333], [5.354, 9.718, 22.017], [6.407, 6.237, 18.312], [5.133, 0.878, 17.905], [6.47, 7.968, 21.724], [0.046, 7.264, 11.861], [6.572, 2.614, 15.926], [6.194, 4.966, 14.55], [4.497, 0.232, 15.099], [9.12, 1.499, 14.625], [1.527, 7.357, 14.772]]}, "structure_after_r2SCAN": {"cell_angstrom": [10.5, 10.5, 29.0], "elements": "O O O O O Si Si O O O O O O O Si O O Si O O O Si Si Si Si O O Si O O O Si O Si O O O O O O O Si O O O Si O Si O O Si Si O O Si O Si O O Si Si O O O Si O Si O O Si O Si O O O O Hf Hf O Hf Hf O O O O O O O O Hf O O Hf Hf O Hf O Hf Hf O O O Hf O Hf Hf O Hf O Hf O O O O Hf O Hf Hf O Hf O Hf O Hf O O O O O O O O O O O O O O O Hf Hf Hf O O O O Cs Cs Cs Cs", "tags": "000100001100000111100001011101001111100100100110101111101101001110011110211212212211111222212122211111211222112122121222111211122212112221212112111111", "positions_angstrom": [[8.595, 2.858, 5.447], [7.49, 2.323, 7.757], [4.572, 2.184, 8.041], [4.515, 6.296, 12.239], [8.938, 7.068, 8.698], [7.246, 3.088, 6.348], [4.482, 1.883, 6.452], [7.182, 4.684, 6.631], [7.847, 3.063, 11.954], [4.838, 0.05, 9.653], [0.291, 10.341, 8.111], [3.583, 8.041, 5.995], [9.866, 8.601, 6.405], [5.073, 6.066, 6.559], [10.054, 2.414, 6.049], [9.994, 4.695, 11.829], [1.924, 5.588, 12.304], [4.886, 1.653, 9.509], [3.796, 2.265, 10.534], [5.875, 2.416, 5.768], [7.478, 7.368, 6.597], [3.532, 6.531, 6.599], [8.811, 2.454, 8.679], [4.413, 7.977, 12.259], [6.568, 6.095, 7.134], [8.822, 3.764, 9.594], [2.303, 10.29, 10.505], [3.922, 2.247, 12.142], [2.935, 6.519, 8.12], [3.399, 4.956, 10.211], [10.207, 0.818, 5.711], [3.209, 9.513, 6.583], [3.724, 3.79, 12.634], [10.156, 8.854, 11.875], [0.642, 1.727, 11.57], [2.931, 1.119, 12.742], [8.962, 1.134, 9.587], [2.65, 5.409, 5.785], [6.499, 6.269, 8.755], [6.324, 2.142, 10.091], [4.184, 0.282, 6.207], [2.167, 3.931, 6.326], [0.977, 5.742, 9.832], [8.343, 9.506, 8.224], [10.048, 2.59, 7.659], [7.672, 6.81, 9.738], [5.493, 1.936, 12.576], [9.527, 10.202, 9.121], [7.845, 5.698, 10.921], [0.786, 3.398, 5.623], [3.431, 5.18, 11.82], [1.615, 0.546, 11.796], [9.953, 9.312, 10.361], [4.01, 8.312, 10.671], [0.596, 5.829, 11.407], [2.064, 4.099, 7.961], [3.531, 9.568, 9.754], [3.498, 8.494, 13.405], [1.741, 9.798, 5.987], [8.607, 4.258, 11.094], [8.673, 8.107, 7.429], [3.147, 9.31, 8.185], [0.787, 9.77, 12.582], [5.967, 8.558, 12.547], [7.282, 9.11, 11.802], [3.262, 2.797, 5.922], [2.335, 5.307, 9.032], [7.332, 8.234, 10.435], [7.263, 0.256, 11.711], [6.812, 1.812, 11.595], [8.691, 8.87, 12.621], [0.245, 10.005, 6.521], [5.992, 2.246, 23.185], [7.063, 2.245, 19.45], [7.077, 4.154, 17.594], [3.551, 2.245, 23.245], [10.917, 0.521, 19.045], [4.7, 3.995, 22.82], [11.2, 7.494, 21.231], [3.155, 9.256, 18.035], [2.112, 5.744, 21.721], [11.241, 9.25, 23.181], [7.112, 5.779, 19.582], [4.325, 3.991, 17.504], [4.311, 0.503, 17.531], [7.113, 9.217, 19.585], [4.31, 7.503, 17.545], [11.24, 2.249, 23.183], [8.799, 2.247, 23.238], [4.699, 0.494, 22.818], [8.48, 0.497, 21.42], [9.846, 5.764, 19.42], [9.946, 3.996, 22.812], [5.755, 3.974, 19.084], [3.55, 9.243, 23.244], [2.113, 2.246, 21.715], [11.203, 0.503, 21.227], [3.123, 2.252, 18.009], [5.752, 0.525, 19.094], [9.848, 9.232, 19.416], [4.555, 2.254, 19.38], [12.362, 0.499, 17.604], [4.699, 7.493, 22.821], [4.602, 9.253, 19.388], [3.164, 5.737, 18.017], [7.362, 5.747, 21.711], [8.476, 3.997, 21.421], [9.947, 7.496, 22.813], [9.595, 7.499, 17.521], [8.321, 2.23, 17.541], [5.952, 0.497, 21.233], [12.373, 7.499, 17.608], [8.8, 5.747, 23.236], [5.993, 9.249, 23.19], [10.976, 7.496, 19.097], [5.951, 7.501, 21.234], [5.741, 7.497, 19.082], [9.949, 0.497, 22.81], [3.228, 0.496, 21.429], [2.115, 9.244, 21.714], [12.375, 5.757, 19.553], [10.923, 3.984, 19.035], [12.356, 2.255, 19.563], [7.362, 2.246, 21.712], [9.579, 4.149, 17.46], [12.367, 3.993, 17.588], [9.867, 2.253, 19.14], [3.226, 3.997, 21.434], [3.552, 5.744, 23.251], [5.995, 5.747, 23.187], [12.37, 9.23, 19.562], [8.8, 9.247, 23.239], [7.111, 7.499, 17.585], [4.603, 5.739, 19.377], [11.197, 4.003, 21.228], [5.948, 4.001, 21.231], [11.241, 5.746, 23.192], [9.566, 0.358, 17.477], [3.228, 7.491, 21.432], [8.406, 9.229, 18.011], [7.361, 9.248, 21.715], [8.414, 5.766, 18.012], [7.063, 0.337, 17.596], [8.478, 7.498, 21.422], [0.061, 7.283, 11.851], [8.045, 2.258, 15.691], [6.135, 4.295, 14.792], [5.706, -0.097, 14.96], [10.544, 2.549, 14.34], [1.182, 7.682, 14.776]]}, "run_times": ["melt and quench of 2 cells with the learned potential PET-MAD, 64 runs (150 atoms): 2,106 to 4,467 s each on 4 vCPUs (AMD EPYC, Intel Xeon).", "r²SCAN relaxation, 127 runs (150 atoms): 109 to 1,030 s each on 16 vCPUs (AMD EPYC, Intel Xeon).", "HSE06 single point, 4 runs (150 atoms): 405 to 669 s each on 16 vCPUs (AMD EPYC, Intel Xeon)."]}